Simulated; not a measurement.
{"film": "amorphous Ta₂O₅", "guest": "In", "charge": "+3", "method": "Plane-wave PAW DFT in our DFT code, at Γ, in fixed periodic cells with one added atom of the guest. Many starts were proposed by a learned potential, and r²SCAN found every structure here, with a cutoff of 330 eV, coarse grids and a held total spin. Energies are single points at those structures, with a free spin and the program's search for lower electronic states, in r²SCAN, r²SCAN+rVV10 and PBEsol at 570 eV, and in HSE06 and DD-PBE0 at 510 eV. (The cutoffs are smooth, and the program's warnings quote their upper ends, 10% higher.) Another method may prefer another site, spin or path than r²SCAN's. DD-PBE0 is PBE0 with 1/ε∞ of exact exchange, here 0.23. A full shell with a wide gap was tested for a magnetic state only in r²SCAN. There is no spin–orbit coupling, and no thermal or zero-point term. A cell's highest filled and lowest empty Kohn–Sham levels are given where they lie at the guest, shifted for its images, which can put them outside the gap.", "cells": "The film is modelled by 6 periodic cells, with no surface, which were chosen from 8 for a low energy and a wide gap. First the learned potential PET-MAD-S 1.6 quenched them from the melt at a median rate of about 70 K/ps, with springs to keep hot anions from pairing. r²SCAN, in an earlier build of our DFT code, then aged each by keeping whichever of over 100 local disturbances lowered it, and r²SCAN+rVV10 relaxed it to zero stress. This record uses 3 of them.", "check_against_measurements": "This film and charge haven't been checked. In the method's main check, which it missed, singly charged ions' barriers in SiO₂ and As₂Se₃ were about a quarter too low. Six looser comparisons were from 56% too low to 31% too high, and four disputed or doubtful measurements were missed by factors of 2 to 9.", "known_errors": "Cells' barriers scatter by a median 21% of their mean. A missed chain leaves a barrier too high, and a missed site too low. Searched twice as hard from another seed, 11 barriers under 2.8 eV moved by a mean of 7% (37% at worst). Higher ones are usually too high: 11 moved by a mean of 12% (39% at worst), mostly downwards. The RPA, at r²SCAN's structures, differed from 113 full shells' barriers by a mean of 4%, and VASP's r²SCAN from 14 barriers by 1%. In cells four times as large, 9 barriers at charge +1 moved by a mean of 1.4%, and 3 other saddles weren't found again. Real films have rarer and deeper traps, and other defects, than a few small cells do.", "film_alone": {"atoms_in_a_cell": {"O": 75, "Ta": 30}, "density_g_per_cm3": 7.82, "r²SCAN_permittivity_at_Γ_as_a_median_of_three_cells": {"static": 22.33, "optical": 4.35}, "gap_at_Γ_eV": {"r²SCAN": 3.74, "r²SCAN+rVV10": 3.73, "PBEsol": 3.27, "HSE06": 4.81, "DD-PBE0": 5.39}}, "definitions": "A cell's barrier is the highest top on the lowest chain of hops found that takes the guest from its lowest site to a site at least 10 Å away, and counts from the lowest site. The search, in r²SCAN, pulled the guest from the low sites in many directions, ran elastic bands between some of them, converged the saddles that mattered, and relaxed to both sides of each. The other methods were run only at the first site and r²SCAN's one or two highest tops, so they can miss their own highest. It's that atom's own barrier, with no field and no other defect. The charge is the whole cell's, and the barrier has no correction for its images. The film's strain energy is that of its atoms as they stand, with the guest taken away, over the untouched film. Its lasting change compares the last site with the first, each emptied and relaxed. Two of the film's atoms count as bonded up to 0.33 Å over their covalent radii's sum, unless both are Si, Ge, B or P and they share two or more N, O or C neighbours. A bond is listed as broken or made only if their distance also changes by over 0.5 Å, and a metal's contacts with metals, Si or Ge aren't listed.", "this_charge's_mean_energy_over_the_stablest_at_mid-gap_eV": {"r²SCAN": 0.0, "HSE06": 0.0}, "mean_barrier_eV": {"r²SCAN": 2.15, "r²SCAN+rVV10": 2.15, "PBEsol": 1.95, "HSE06": 2.11, "DD-PBE0": 2.11}, "methods_spread_percent_of_r²SCAN's": 9, "methods_agree_on_the_cells'_order": true, "rates": {"about": "log₁₀ of the rate a second of such a move, from each method's mean barrier, with an assumed prefactor of 10¹³ a second, no field, and the film and the charge unchanged. An error of 0.2 eV is 1.5 powers of ten at 400 °C.", "100 °C": {"r²SCAN": -16.0, "r²SCAN+rVV10": -16.0, "PBEsol": -13.3, "HSE06": -15.5, "DD-PBE0": -15.5, "r²SCAN's_slowest_and_fastest_cells": [-19.0, -11.2]}, "400 °C": {"r²SCAN": -3.1, "r²SCAN+rVV10": -3.1, "PBEsol": -1.6, "HSE06": -2.8, "DD-PBE0": -2.8, "r²SCAN's_slowest_and_fastest_cells": [-4.7, -0.4]}}, "by_cell": {"cell 1": {"search": "177 pulls and 10 bands met 55 sites and 17 converged saddles, in 5,024 force calls, of which the last 3,906 gained little or nothing.", "barrier_eV": {"r²SCAN": 1.79, "r²SCAN+rVV10": 1.8, "PBEsol": 1.71, "HSE06": 1.77, "DD-PBE0": 1.77}, "r²SCAN": {"lowest_site": {"film's_bonds_changed": "none", "neighbours_Å": "O 2.06, O 2.08, O 2.16, O 2.21, O 2.28, O 2.28", "guest's_Bader_charge_e": 2.02, "cell's_moment_μB": 0, "film's_strain_energy_eV": 3.76, "atoms_within_3.6_Å_of_the_guest_xyz": "O 0.64 1.52 1.22; O -0.96 -1.36 -1.25; O -0.46 -0.61 2.02; O 1.37 -1.72 -0.21; O 1.27 1.41 -1.26; O -1.20 1.79 -0.74; Ta 0.75 -2.13 -2.01; Ta 0.45 3.02 -0.15; Ta 0.68 0.86 3.02; O 1.42 -0.69 -2.88; O -2.58 0.79 2.23; Ta -2.41 -1.12 2.28"}, "highest_top": {"distance_from_the_lowest_site_Å": 5.6, "film's_bonds_changed_since_then": {"broken": {"Ta–O": 3}, "made": {"Ta–O": 2}}, "neighbours_Å": "O 2.01, O 2.06, O 2.08, O 2.14, O 2.30", "guest's_Bader_charge_e": 1.98, "cell's_moment_μB": 0, "film's_strain_energy_eV": 4.75, "atoms_within_3.6_Å_of_the_guest_xyz": "O 1.26 -1.45 -0.60; O -0.29 -0.30 2.02; O -2.08 0.04 0.05; O 0.32 0.69 -2.00; O -0.57 2.22 0.15; O -1.12 -1.51 -1.94; O 1.28 1.80 1.90; Ta 0.89 -1.22 -2.60; Ta -0.24 2.59 -1.67; Ta -2.40 0.93 1.74; Ta 1.34 0.13 2.83; Ta -2.88 -1.03 -1.59; O 2.90 -0.38 1.90"}, "hops": [{"top_eV": 0.86, "neighbours_at_the_top_Å": "O 1.97, O 2.00, O 2.12, O 2.35", "next_site_eV": 0.08, "neighbours_there_Å": "O 2.02, O 2.06, O 2.08, O 2.11, O 2.41", "guest_moves_Å": 2.0, "film's_largest_move_Å": 0.4}, {"top_eV": 1.11, "neighbours_at_the_top_Å": "O 1.98, O 1.99, O 2.14, O 2.34, O 2.63", "next_site_eV": 0.13, "neighbours_there_Å": "O 2.12, O 2.12, O 2.15, O 2.19, O 2.32", "guest_moves_Å": 4.3, "film's_largest_move_Å": 0.4, "lesser_sites_passed": 1}, {"top_eV": 1.79, "neighbours_at_the_top_Å": "O 2.01, O 2.06, O 2.08, O 2.14, O 2.30", "next_site_eV": 0.32, "neighbours_there_Å": "O 2.13, O 2.15, O 2.18, O 2.19, O 2.31, O 2.59", "guest_moves_Å": 5.3, "film's_largest_move_Å": 0.6, "lesser_sites_passed": 2}, {"top_eV": 0.64, "neighbours_at_the_top_Å": "O 2.16, O 2.19, O 2.19, O 2.23, O 2.30, O 2.53", "next_site_eV": 0.4, "neighbours_there_Å": "O 2.08, O 2.12, O 2.16, O 2.29, O 2.31, O 2.44", "guest_moves_Å": 0.3, "film's_largest_move_Å": 1.1}, {"top_eV": 1.12, "neighbours_at_the_top_Å": "O 2.09, O 2.12, O 2.13, O 2.36", "next_site_eV": 0.75, "neighbours_there_Å": "O 2.05, O 2.16, O 2.16, O 2.20, O 2.56", "guest_moves_Å": 1.6, "film's_largest_move_Å": 0.6}, {"top_eV": 1.13, "neighbours_at_the_top_Å": "O 2.00, O 2.06, O 2.16, O 2.26", "next_site_eV": 1.01, "neighbours_there_Å": "O 2.04, O 2.07, O 2.17, O 2.26, O 2.32", "guest_moves_Å": 1.5, "film's_largest_move_Å": 0.4}], "film's_bonds_changed_at_the_end": {"made": {"Ta–O": 2}}, "lasting_change_in_the_film_eV": 0.24}}, "cell 2": {"search": "315 pulls and 20 bands met 70 sites and 18 converged saddles, in 9,524 force calls, of which the last 3,847 gained little or nothing.", "barrier_eV": {"r²SCAN": 2.28, "r²SCAN+rVV10": 2.25, "PBEsol": 1.93, "HSE06": 2.19, "DD-PBE0": 2.21}, "r²SCAN": {"lowest_site": {"film's_bonds_changed": {"broken": {"Ta–O": 4}, "made": {"Ta–O": 3}}, "neighbours_Å": "O 2.08, O 2.13, O 2.16, O 2.19, O 2.31", "guest's_Bader_charge_e": 2.02, "cell's_moment_μB": 0, "film's_strain_energy_eV": 3.59, "atoms_within_3.6_Å_of_the_guest_xyz": "O -0.03 -1.74 1.13; O -1.96 0.65 -0.52; O 0.02 2.15 -0.17; O 0.84 -0.98 -1.78; O 2.08 0.81 0.63; O -1.36 1.25 2.32; O 2.86 -1.37 -0.15; O 1.08 -0.09 3.05; O -2.44 -1.34 1.73; Ta -1.79 2.79 -0.74; Ta 1.86 2.83 0.45"}, "highest_top": {"distance_from_the_lowest_site_Å": 10.4, "film's_bonds_changed_since_then": {"broken": {"Ta–O": 5}, "made": {"Ta–O": 6}}, "neighbours_Å": "O 2.01, O 2.06, O 2.12, O 2.13, O 2.46, O 2.63", "guest's_Bader_charge_e": 2.0, "cell's_moment_μB": 0, "film's_strain_energy_eV": 5.01, "atoms_within_3.6_Å_of_the_guest_xyz": "O -0.35 1.66 -1.09; O 2.01 0.15 0.41; O 0.46 -1.95 0.68; O -1.47 0.07 1.54; O -2.19 -0.20 -1.11; O 0.07 -1.61 -2.07; O 0.73 -0.20 2.86; Ta -0.45 -2.85 -0.82; Ta -2.32 1.83 -0.91; O -1.95 -2.34 0.53; Ta 1.81 -1.65 2.12; O -1.90 2.81 0.66; Ta -0.79 0.89 3.27; Ta 3.19 1.41 -0.36; O 2.12 2.09 -1.90; O -0.18 2.48 2.58"}, "hops": [{"top_eV": 1.9, "neighbours_at_the_top_Å": "O 2.00, O 2.00, O 2.12, O 2.18", "next_site_eV": 0.29, "neighbours_there_Å": "O 2.07, O 2.12, O 2.13, O 2.18, O 2.28", "guest_moves_Å": 5.5, "film's_largest_move_Å": 1.4, "lesser_sites_passed": 2}, {"top_eV": 1.5, "neighbours_at_the_top_Å": "O 2.05, O 2.06, O 2.07, O 2.07", "next_site_eV": 1.01, "neighbours_there_Å": "O 2.11, O 2.13, O 2.13, O 2.14, O 2.15, O 2.44", "guest_moves_Å": 3.7, "film's_largest_move_Å": 0.7, "lesser_sites_passed": 5}, {"top_eV": 2.28, "neighbours_at_the_top_Å": "O 2.01, O 2.06, O 2.12, O 2.13, O 2.46, O 2.63", "next_site_eV": 1.97, "neighbours_there_Å": "O 2.07, O 2.08, O 2.08, O 2.13, O 2.34, O 2.43", "guest_moves_Å": 2.6, "film's_largest_move_Å": 1.1, "lesser_sites_passed": 1}], "film's_bonds_changed_at_the_end": {"broken": {"Ta–O": 6}, "made": {"Ta–O": 10}}, "lasting_change_in_the_film_eV": -0.38}}, "cell 3": {"search": "195 pulls and 21 bands met 69 sites and 10 converged saddles, in 6,833 force calls, of which the last 3,781 gained little or nothing.", "barrier_eV": {"r²SCAN": 2.37, "r²SCAN+rVV10": 2.39, "PBEsol": 2.23, "HSE06": 2.35, "DD-PBE0": 2.35}, "r²SCAN": {"lowest_site": {"film's_bonds_changed": "none", "neighbours_Å": "O 2.03, O 2.04, O 2.13, O 2.17, O 2.34, O 2.35", "guest's_Bader_charge_e": 2.05, "cell's_moment_μB": 0, "film's_strain_energy_eV": 3.27, "atoms_within_3.6_Å_of_the_guest_xyz": "O -0.56 -1.64 -1.05; O -0.30 1.10 1.68; O -1.02 1.04 -1.56; O 2.10 -0.53 0.22; O -1.93 -0.92 0.95; O 1.40 1.74 -0.73; O 1.25 -0.40 -2.55; O 0.06 -1.49 2.58; Ta -1.56 -0.12 2.68; Ta 0.56 1.66 -2.65; Ta 2.87 1.50 0.37; Ta -2.54 -2.24 -0.33; Ta 0.46 -2.23 -2.54; O 2.40 1.20 2.17"}, "highest_top": {"distance_from_the_lowest_site_Å": 3.7, "film's_bonds_changed_since_then": {"broken": {"Ta–O": 2}, "made": {"Ta–O": 1}}, "neighbours_Å": "O 2.02, O 2.02, O 2.03, O 2.15, O 2.60", "guest's_Bader_charge_e": 1.96, "cell's_moment_μB": 0, "film's_strain_energy_eV": 4.55, "atoms_within_3.6_Å_of_the_guest_xyz": "O 0.11 1.93 -0.59; O 1.47 -1.38 -0.16; O -1.42 -1.43 0.25; O -1.37 1.14 1.21; O 2.32 1.01 0.60; O -1.58 -0.88 -2.37; Ta -2.85 -0.82 -0.80; O -2.54 1.21 -1.29; Ta 0.79 -2.93 0.80; Ta -1.75 2.67 0.00; O 1.63 -1.51 2.29; Ta 1.89 2.63 -0.33; Ta 2.99 -0.59 1.37"}, "hops": [{"top_eV": 1.47, "neighbours_at_the_top_Å": "O 1.97, O 2.01, O 2.06, O 2.31, O 2.44", "next_site_eV": 0.66, "neighbours_there_Å": "O 2.06, O 2.06, O 2.10, O 2.14, O 2.27", "guest_moves_Å": 2.7, "film's_largest_move_Å": 0.6}, {"top_eV": 2.37, "neighbours_at_the_top_Å": "O 2.02, O 2.02, O 2.03, O 2.15, O 2.60", "next_site_eV": 0.81, "neighbours_there_Å": "O 2.08, O 2.11, O 2.16, O 2.17, O 2.33, O 2.41", "guest_moves_Å": 5.7, "film's_largest_move_Å": 0.9, "lesser_sites_passed": 3}, {"top_eV": 2.27, "neighbours_at_the_top_Å": "O 1.97, O 2.05, O 2.07, O 2.33", "next_site_eV": 1.09, "neighbours_there_Å": "O 2.05, O 2.06, O 2.11, O 2.29, O 2.29", "guest_moves_Å": 4.3, "film's_largest_move_Å": 1.0, "lesser_sites_passed": 1}], "film's_bonds_changed_at_the_end": {"broken": {"Ta–O": 1}}, "lasting_change_in_the_film_eV": 0.0}}}, "run_times": ["further relaxations at one charge, in r²SCAN at the searches' cutoff, in our DFT code, 3 runs (106 atoms): 1,125 to 3,529 s each on 8 vCPUs (AMD EPYC, Intel Xeon).", "a stretch of the search for hops, in r²SCAN at the searches' cutoff, in our DFT code, 4 runs (106 atoms): 6,292 to 7,425 s each on 16 vCPUs (AMD EPYC, Intel Xeon).", "single points in r²SCAN, with the search for lower states, in our DFT code, 9 runs (105 to 106 atoms): 96 to 1,842 s each on 8 vCPUs (AMD EPYC, Intel Xeon).", "single points in r²SCAN, then r²SCAN+rVV10, then PBEsol, with the search for lower states, in our DFT code, 7 runs (106 atoms): 180 to 255 s each on 8 vCPUs (AMD EPYC, Intel Xeon).", "single points in HSE06, then DD-PBE0, with the search for lower states, in our DFT code, 7 runs (106 atoms): 18 to 55 s each on one H100.", "relaxations of the film with the guest taken out, in r²SCAN at the searches' cutoff, in our DFT code, 3 runs (105 atoms): 346 to 966 s each on 4 vCPUs (AMD EPYC 9755, Intel Xeon).", "bands that could complete a lower chain, in r²SCAN at the searches' cutoff, in our DFT code (106 atoms): 27 s on one H100."]}